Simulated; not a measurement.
{"formula": "Na2HPO3·5H2O", "space_group": "Pmn2_1", "property": "piezoelectric response", "method": {"name": "r²SCAN+rVV10, from the Berry phases and stresses of strained cells, the Born charges and the vibrations at Γ, at 0 K, with the response to a field in r²SCAN", "program": "dft", "known_error": "In our tests of r²SCAN on three crystals like wurtzite, d₃₃ was 2 to 20% from the measured one, and a soft crystal's coefficients, or those whose electrons' and atoms' parts largely cancel, can be much further off."}, "notes": ["The H nuclei's zero-point motion is left out, and can change the response greatly where a hydrogen bond is short or a group of atoms turns easily.", "The coefficients are the independent ones of one domain, in Voigt's notation, with x along a and y in the plane of a and b. e is for a held strain, and d for a free crystal. Both change sign in the inverted crystal.", "The remaining notes are on the crystal's structure and ground state.", "The gap in r²SCAN+rVV10 is typically 20 to 30% too narrow, by our tests."], "values": {"largest_longitudinal_e_C_per_m2": 0.21, "largest_longitudinal_d_pC_per_N": 4.8, "largest_shear_d_pC_per_N": 8.1, "size_of_hydrostatic_d_pC_per_N": 3.4, "largest_longitudinal_g_mV_m_per_N": 118, "largest_thickness_coupling_k2_percent": 1.8, "largest_shear_thickness_coupling_k2_percent": 3.1, "largest_clamped_film_e31f_C_per_m2": 0.07, "largest_harvesting_figure_GPa": 0.13, "e_C_per_m2": {"e15": -0.01, "e24": 0.15, "e31": 0.01, "e32": 0.11, "e33": 0.17}, "d_pC_per_N": {"d15": -1.5, "d24": 8.1, "d31": -1.6, "d32": 0.4, "d33": 4.5}, "elastic_constants_GPa": {"C11": 55.3, "C12": 26.2, "C13": 18.8, "C22": 63.8, "C23": 27.8, "C33": 42.0, "C44": 17.9, "C55": 7.9, "C66": 9.1}}, "structure": {"cell": {"a": 7.061, "b": 6.401, "c": 8.981}, "sites": [["Na", "2a", 0, 0.0076, 0], ["Na", "2a", 0, 0.963, 0.424], ["H", "2a", 0, 0.3972, 0.4972], ["H", "4b", 0.1113, 0.6841, 0.1935], ["H", "4b", 0.1673, 0.9453, 0.7569], ["H", "4b", 0.2169, 0.3454, 0.8977], ["H", "4b", 0.208, 0.7137, 0.7969], ["H", "4b", 0.2517, 0.3651, 0.0683], ["P", "2a", 0, 0.3527, 0.6512], ["O", "2a", 0, 0.1162, 0.6669], ["O", "2a", 0, 0.776, 0.192], ["O", "4b", 0.1796, 0.4557, 0.7141], ["O", "4b", 0.2304, 0.8565, 0.8307], ["O", "4b", 0.2371, 0.2631, 0.9882]], "relaxed_in": "r²SCAN+rVV10", "starting_structure": "a measured one from the Crystallography Open Database"}, "ground_state": {"method": "r²SCAN+rVV10", "program": "dft", "energy_above_hull_meV_per_atom": 10, "magnetic_order": "none"}, "notes_on_the_results": {"notes": ["The longitudinal e is largest in size along (x, y, z) = (0.00, 0.65, 0.76), at +0.21 C/m². Of that, +0.02 comes from the electrons with the atoms held, and +0.19 from the atoms' shifts.", "A plate's most nearly longitudinal thickness vibration has a coupling k² of up to 1.8%, with the plate's normal along (x, y, z) = (0.00, 0.53, 0.85). Along it, the static permittivity with the cell held is 4.5, and the stiffness against stretching is 52 GPa. A shear thickness vibration's k² is up to 3.1%, with the normal along b. Its motion is along (x, y, z) = (0.00, 0.00, 1.00), with an e of 0.15 C/m² in size and a stiffness at zero field of 17.9 GPa. The static permittivity along that normal is 4.1.", "In a film that its substrate holds in the plane, the transverse coefficient e₃₁,f, which is the charge on its faces for a stretch in the plane, is up to 0.07 C/m² in size, with the film's normal along (x, y, z) = (0.00, 0.52, 0.85). With that normal, e₃₁,f is −0.07 C/m² for a stretch along (x, y, z) = (1.00, 0.00, 0.00), against −0.05 for one across that. Of the −0.07, −0.04 comes from the electrons with the atoms held, and −0.03 from the atoms' shifts. The harvesting figure e₃₁,f²/ε is up to 0.13 GPa, with the normal along (x, y, z) = (0.08, 0.74, 0.66), where the film's relative permittivity is 4.5.", "In size, the largest longitudinal d is 4.8 pC/N, along (x, y, z) = (0.00, 0.54, 0.84). The largest voltage coefficient g of a plate with electrodes on its faces, which is d over the free crystal's permittivity, both along its normal, is 118 mV m/N, along (x, y, z) = (0.00, 0.60, 0.80). The largest shear coefficient of any cut is 8.1 pC/N in size, with the field along b, and the shear in a plane that contains the field. The hydrostatic coefficient, which is the polarisation that an equal pressure on all sides gives, is 3.4 pC/N in size. For a field along the polar axis, in whichever sense gives the larger result, the least of the three principal strain coefficients is −1.6 pC/N.", "The remaining notes are on the crystal's structure and ground state.", "Its volume ends 5% smaller than in the measured structure from which it began. The calculation leaves out thermal and zero-point expansion."]}, "run_times": {"this_property": ["r²SCAN+rVV10 finite-difference Γ-point phonons with their ground state (44 atoms, 24 k-points): 3.1 min on 16 vCPUs (AMD EPYC).", "r²SCAN DFPT permittivity and Born charges with their ground state (44 atoms, 24 k-points, further k-points of its own for the field's response): 19 s on 16 vCPUs (AMD EPYC).", "r²SCAN+rVV10 single point with Berry-phase polarisation, 7 runs (44 atoms, 48 k-points): 7 to 23 s each on 16 vCPUs, summing to 1.7 min.", "Together these used 82 vCPU-minutes."]}}